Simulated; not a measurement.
{"formula": "Rb3Cr2PuSe6", "space_group": "C2/m", "property": "magnetic ground state among collinear orders", "method": {"name": "r²SCAN+rVV10", "program": "dft", "known_error": "On compounds of Ce, Yb and the actinides in our tests, it told rightly whether a magnet has a net moment or is an antiferromagnet in 29 of 41, and gave moments to 30 of 43 that have no magnetic order."}, "notes": ["The moments are spins alone, and a site's is that within a sphere whose radius is about 0.4 of its atom's shortest bond.", "A label such as Se1 counts that element's sites, in the structure's order.", "The values with spin–orbit coupling rest on a further run, with no atom moved and the spins started along c. All the others leave it out. A small change in an actinide's spin doesn't show that the coupling matters little.", "A partly filled 5f shell has several states in r²SCAN, and a calculation can end in one that is up to 0.1 eV per atom above the lowest, with another gap and another ranking of the magnetic orders.", "The moments on plutonium are the spins alone, without the orbital moment, which opposes the spin and is usually as large or larger. The real moments on plutonium, and their order, may be quite different, or they may vanish. With five 5f electrons plutonium's real moment is about 1 μB at most, and with six it is zero, so a larger spin here doesn't mean a larger real moment.", "r²SCAN puts the filled 5f levels of plutonium too high and the empty ones too low, so the real gap may be much wider than r²SCAN's.", "The ground state's two gaps alone don't show whether spin–orbit coupling has inverted the bands.", "With spin–orbit coupling a gap in r²SCAN+rVV10 is usually too narrow, unless the bands are inverted, so it needn't be nearer the real one than the gap without."], "caution": "Some of these results are doubtful; see the notes after them.", "structure": {"cell": {"a": 6.923, "b": 11.808, "c": 8.15, "beta": 105.92}, "sites": [["Rb", "2a", 0, 0, 0], ["Rb", "4g", 0, 0.3434, 0], ["Cr", "4h", 0, 0.1678, 0.5], ["Pu", "2d", 0, 0.5, 0.5], ["Se", "4i", 0.1959, 0, 0.6784], ["Se", "8j", 0.2453, 0.3184, 0.6862]], "relaxed_in": "r²SCAN+rVV10", "starting_structure": "a calculated one from the Alexandria database"}, "values": {"magnetic_order": "ferromagnetic", "kind_of_order_is_decided_in_this_method": false, "net_moment_μB_per_formula_unit": 11.0, "magnetisation_T": 0.4, "site_moments_μB": {"Cr": 3.04, "Pu": 4.79, "Se1": -0.11, "Se2": -0.1}, "with_spin_orbit": {"sizes_of_spin_moments_μB": {"Cr": 3.05, "Pu": 4.59}, "net_spin_moment_μB_per_formula_unit": 10.85}, "without_it_on_the_same_k_points": {"sizes_of_spin_moments_μB": {"Cr": 3.04, "Pu": 4.79}, "net_spin_moment_μB_per_formula_unit": 11.0}, "list_of_orders": [{"order": "parallel spins", "energy_meV_per_magnetic_atom": 0}, {"order": "spins opposed in none of the Cr–Pu pairs at 3.92 Å, none of the Cr–Cr pairs at 3.97 Å, none of the Cr–Pu pairs at 3.99 Å and all of the Cr–Cr pairs at 8.15 Å", "energy_meV_per_magnetic_atom": 0.1}, {"order": "spins opposed in none of the Cr–Pu pairs at 3.92 Å, 2/3 of the Cr–Cr pairs at 3.97 Å, half of the Cr–Pu pairs at 3.99 Å and all of the Cr–Cr pairs at 8.15 Å", "energy_meV_per_magnetic_atom": 18.9}, {"order": "spins opposed in all of the Cr–Pu pairs at 3.92 Å, 2/3 of the Cr–Cr pairs at 3.97 Å, none of the Cr–Pu pairs at 3.99 Å and all of the Cr–Cr pairs at 8.15 Å", "energy_meV_per_magnetic_atom": 22}, {"order": "Cr opposed to Pu (spins opposed in all of the Cr–Pu pairs at 3.92 Å, none of the Cr–Cr pairs at 3.97 Å, all of the Cr–Pu pairs at 3.99 Å and none of the Cr–Cr pairs at 8.15 Å)", "energy_meV_per_magnetic_atom": 30}]}, "ground_state": {"method": "r²SCAN+rVV10", "program": "dft", "energy_above_hull_meV_per_atom": 45}, "notes_on_the_results": {"notes": ["By their coarse meshes of k-points, the list's energies can be several meV off.", "The magnetic order is undecided, since the lowest states are too close to rank with confidence. One of them has opposed spins and no net moment, and the values are for another.", "This is the lowest state found from 15 collinear starts. The list's distances and energies, per Cr or Pu atom, are from rougher runs with fewer k-points, on the structure relaxed from parallel spins. With the full k-points, and relaxed only where that promised a gain, the best other state lies 0.1 meV per Cr or Pu atom higher. The gap depends on the order: in r²SCAN+rVV10 and on the same k-points, another state, with opposed spins and no net moment, has a gap that is 0.13 eV wider. The list leaves out further states, from +19.0 up."]}}